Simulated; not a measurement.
{"formula": "ZnMnTe2", "space_group": "R3m", "property": "magnetic ground state among collinear orders", "method": {"name": "r²SCAN+rVV10", "program": "dft", "known_error": "On insulators without a U in our tests, it told rightly whether a magnet has a net moment or is an antiferromagnet in 124 of 135, missed measured ordered moments by 0.4 μB on average, and gave an order to 9 of 22 that really have none. Its competing phases and elements may have used any of our builds. Put on one zero, their energies agreed within 0.13 meV per atom in nine of ten, but about one magnetic run in fifty ended in another state."}, "notes": ["The moments are spins alone, and a site's is that within a sphere whose radius is about 0.4 of its atom's shortest bond.", "The values with spin–orbit coupling rest on a further run, with no atom moved and the spins started along c. All the others leave it out.", "Without a U, the gap in r²SCAN+rVV10 of a compound with moments on an open d shell can be several times too narrow.", "With spin–orbit coupling a gap in r²SCAN+rVV10 is usually too narrow, so it needn't be nearer the real one than the gap without."], "caution": "Some of these results are doubtful; see the notes after them.", "values": {"magnetic_order": "antiferromagnetic", "kind_of_order_is_decided_in_this_method": true, "net_moment_μB_per_formula_unit": 0.0, "site_moments_μB": {"Mn": [4.31, -4.31]}, "with_spin_orbit": {"sizes_of_spin_moments_μB": {"Mn": 4.31}}, "without_it_on_the_same_k_points": {"sizes_of_spin_moments_μB": {"Mn": 4.31}}, "list_of_orders": [{"order": "the ground state's order (spins opposed in 2/3 of the Mn–Mn pairs at 4.38 Å and 1/3 at 7.62 Å)", "energy_meV_per_magnetic_atom": -74}, {"order": "spins opposed in 2/3 of the Mn–Mn pairs at 4.38 Å and 2/3 at 7.62 Å", "energy_meV_per_magnetic_atom": -69}, {"order": "spins opposed in none of the Mn–Mn pairs at 4.38 Å and all at 7.62 Å", "energy_meV_per_magnetic_atom": -9.1}, {"order": "parallel spins", "energy_meV_per_magnetic_atom": 0}]}, "structure": {"cell": {"a": 4.35, "c": 21.595}, "sites": [["Zn", "3a", 0, 0, 0], ["Mn", "3a", 0, 0, 0.499], ["Te", "3a", 0, 0, 0.3731], ["Te", "3a", 0, 0, 0.8777]], "relaxed_in": "r²SCAN+rVV10", "starting_structure": "a calculated one from the Alexandria database"}, "ground_state": {"method": "r²SCAN+rVV10", "program": "dft", "energy_above_hull_meV_per_atom": 26}, "notes_on_the_results": {"notes": ["By their coarse meshes of k-points, the list's energies can be several meV off.", "Spins are opposed in 2/3 of the Mn–Mn pairs at 4.35 Å. The spins form alternating (101) layers, 3.7 Å apart.", "This is the lowest state found from four collinear starts. The list's distances and energies, per Mn, are from rougher runs with fewer k-points, on the structure relaxed from parallel spins. With the two compared states relaxed and with the full k-points, this state lies 78 meV per Mn below parallel spins.", "By our own fit to the orders' energies, the Mn–Mn pairs at 4.38 Å favour opposed spins, yet this order has 1/3 of them parallel. So a non-collinear order, which this search leaves out, may be lower.", "In its magnetic order, a distortion strains the crystal by up to 0.4%, which is averaged out in the structure that is given."]}}